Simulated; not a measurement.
{"material": "amorphous AlTaO₄ on Ge", "family": "amorphous insulators on silicon, germanium and other cubic channels", "design": {"channel": "Ge", "host": "Ta", "guest": "Al", "share": 0.5, "nitrogen": 0}, "what": "one periodic stack of amorphous AlTaO₄ and Ge(001), with two interfaces", "formula": "Al22Ta22Ge88O104", "method": "A stack is periodic, with two abrupt interfaces on Ge(001), and has no native oxide, interlayer, hydrogen or fixed charge. The insulator has just enough extra anions to take the electrons of the faces' cut bonds. The insulator was melted and quenched between the faces by the learned potential PET-MAD, with every mass set to 25 u, under restraints that keep the channel whole, its back bonds free of anions, the anions apart and the film unpolarised. Then r²SCAN relaxed it for up to about eight steps at one k-point, with the channel's inner planes held, and lined up the two sides by the potentials at their atoms. The insulator's edges are medians over 6 cells of the glass alone, which PET-MAD quenched and r²SCAN relaxed. They are from PBE0 with 1/ε∞ of exact exchange, in one snapshot of PET-MAD's zero-point and 300 K vibrations. The channel's edges are HSE06's at r²SCAN's lattice, with the valence edge raised as spin–orbit coupling raises r²SCAN's. The code is our DFT code, but for the channel's lattice and spin–orbit shift and the glass's ε∞, which are VASP's.", "check_against_measurements": {"summary": "This method failed its check, against internal photoemission from one group on 12 channels and photoemission from seven groups on silicon. Between channels, a change in the insulator's conduction edge over the channel's valence edge was 0.68 eV off (root mean square), where 0.5 was allowed and predicting no change gives 0.70. A change of insulator was 0.69 eV off for electrons, against 0.64, and 0.87 for holes, against 0.92. Without silica, both were about twice as far off as predicting no change. Against internal photoemission, the conduction edges of insulators other than silica lay 0.5 eV too low on silicon, on average, and 0.5 eV too high on germanium. Barriers for holes were 0.7 eV too high on average, and Al₂O₃'s and HfO₂'s on silicon 0.9 to 2.3 eV too high. Nine of the alloy channels weren't compared, SiGe among them. The channel's gap, which the barrier for electrons subtracts, is unchecked, as are the density, the permittivity and the bonds.", "properties": {}}, "caveats": ["The potential feels no long-range field, and it sets where the ions near the interface end up, and so the interface's dipole. Melting eight pairs again in r²SCAN moved their mean barriers by up to 0.7 eV, and the standard errors leave that out.", "A stack has a gap if r²SCAN gives it over 0.3 eV at its one k-point. The others are averaged in, and the mean is unsound if they are the majority.", "By our own rule, a cell is partly crystallised if its cations' strongest Bragg peak is over half a perfect crystal's. Glassy ones have 0.15 to 0.4 of it, and some lie between.", "The hybrid's gaps of these glasses can miss those of real films by about 2 eV either way. Silica's is 9.9 eV against a measured 8.9 (Afanas'ev and Stesmans, 2000)."], "against_photoemission": "This very pair wasn't compared. In the check's Al₂O₃ on Ge, the insulator's conduction edge over the channel's valence edge is 0.58 eV above one group's measured value, and the barrier for holes is 0.48 eV above what follows from that group's gap of the insulator. This design may miss by another amount.", "this_stack": {"electron_barrier_ev": 2.18, "hole_barrier_ev": 3.563, "r2scan_gap_at_one_k_point_ev": 0.755}, "mean_of_all_stacks": {"electron_barrier_ev": 2.208, "hole_barrier_ev": 3.535, "percent_with_a_gap": 80.0}, "partly_crystallised": false, "strongest_bragg_peak_of_the_cations": 0.197, "mean_atom_of_the_channel_faces": {"bonds_to_insulator_anions": 2.062, "bonds_to_insulator_cations": 0.125, "bonds_along_the_face": 0.0, "share_with_under_four_bonds": 0.0}, "largest_force_left_ev_angstrom": 0.117, "quench_ps": 13.8, "structure_from_learned_potential": {"lattice_angstrom": [[11.361, 0.0, 0.0], [0.0, 11.361, 0.0], [0.0, 0.0, 33.356]], "sites_fractional": [["Ge", 0.9573, 0.9522, 0.4292], ["Ge", 0.2517, 0.2763, 0.4354], ["Ge", 0.9796, 0.4845, 0.419], ["Ge", 0.2879, 0.783, 0.4414], ["Ge", 0.5012, 0.9865, 0.4298], ["Ge", 0.7899, 0.2701, 0.4207], ["Ge", 0.5383, 0.5589, 0.4245], ["Ge", 0.75, 0.7529, 0.4161], ["Ge", 0.129, 0.3725, 0.3831], ["Ge", 0.3784, 0.1353, 0.3918], ["Ge", 0.131, 0.865, 0.3908], ["Ge", 0.3753, 0.6475, 0.3845], ["Ge", 0.6285, 0.3845, 0.3873], ["Ge", 0.8879, 0.1167, 0.3822], ["Ge", 0.6252, 0.886, 0.3795], ["Ge", 0.8753, 0.6248, 0.3775], ["Ge", 0.0058, 0.2488, 0.3401], ["Ge", 0.2501, 0.0043, 0.3462], ["Ge", 0.0086, 0.7529, 0.3413], ["Ge", 0.2571, 0.5049, 0.3429], ["Ge", 0.5021, 0.2531, 0.3446], ["Ge", 0.7541, 0.006, 0.3395], ["Ge", 0.502, 0.7554, 0.3392], ["Ge", 0.7474, 0.4977, 0.3394], ["Ge", 0.125, 0.125, 0.298], ["Ge", 0.375, 0.375, 0.298], ["Ge", 0.125, 0.625, 0.298], ["Ge", 0.375, 0.875, 0.298], ["Ge", 0.625, 0.125, 0.298], ["Ge", 0.875, 0.375, 0.298], ["Ge", 0.625, 0.625, 0.298], ["Ge", 0.875, 0.875, 0.298], ["Ge", 0.0, 0.0, 0.2554], ["Ge", 0.25, 0.25, 0.2554], ["Ge", 0.0, 0.5, 0.2554], ["Ge", 0.25, 0.75, 0.2554], ["Ge", 0.5, 0.0, 0.2554], ["Ge", 0.75, 0.25, 0.2554], ["Ge", 0.5, 0.5, 0.2554], ["Ge", 0.75, 0.75, 0.2554], ["Ge", 0.125, 0.375, 0.2129], ["Ge", 0.375, 0.125, 0.2129], ["Ge", 0.125, 0.875, 0.2129], ["Ge", 0.375, 0.625, 0.2129], ["Ge", 0.625, 0.375, 0.2129], ["Ge", 0.875, 0.125, 0.2129], ["Ge", 0.625, 0.875, 0.2129], ["Ge", 0.875, 0.625, 0.2129], ["Ge", 0.0, 0.25, 0.1703], ["Ge", 0.25, 0.0, 0.1703], ["Ge", 0.0, 0.75, 0.1703], ["Ge", 0.25, 0.5, 0.1703], ["Ge", 0.5, 0.25, 0.1703], ["Ge", 0.75, 0.0, 0.1703], ["Ge", 0.5, 0.75, 0.1703], ["Ge", 0.75, 0.5, 0.1703], ["Ge", 0.125, 0.125, 0.1277], ["Ge", 0.375, 0.375, 0.1277], ["Ge", 0.125, 0.625, 0.1277], ["Ge", 0.375, 0.875, 0.1277], ["Ge", 0.625, 0.125, 0.1277], ["Ge", 0.875, 0.375, 0.1277], ["Ge", 0.625, 0.625, 0.1277], ["Ge", 0.875, 0.875, 0.1277], ["Ge", 0.9978, 0.0054, 0.0868], ["Ge", 0.2424, 0.259, 0.0854], ["Ge", 0.0015, 0.4962, 0.0832], ["Ge", 0.2534, 0.7481, 0.0874], ["Ge", 0.5061, 0.9982, 0.0848], ["Ge", 0.7437, 0.2503, 0.0833], ["Ge", 0.501, 0.5008, 0.082], ["Ge", 0.7474, 0.7451, 0.0843], ["Ge", 0.126, 0.3772, 0.0367], ["Ge", 0.375, 0.1347, 0.0493], ["Ge", 0.1242, 0.874, 0.0501], ["Ge", 0.3795, 0.6392, 0.0417], ["Ge", 0.6149, 0.3662, 0.0372], ["Ge", 0.8693, 0.1188, 0.0431], ["Ge", 0.6351, 0.8764, 0.0405], ["Ge", 0.8629, 0.6086, 0.042], ["Ge", 0.985, 0.2453, 0.9996], ["Ge", 0.2721, 0.9858, 0.0131], ["Ge", 0.9823, 0.761, 0.0128], ["Ge", 0.2598, 0.517, 0.9977], ["Ge", 0.4876, 0.2274, 0.9956], ["Ge", 0.7842, 0.9694, 0.9972], ["Ge", 0.4934, 0.7763, 0.9963], ["Ge", 0.7707, 0.4546, 0.9954], ["O", 0.5697, 0.0439, 0.4737], ["O", 0.3952, 0.9045, 0.9877], ["O", 0.3521, 0.9526, 0.7808], ["Al", 0.423, 0.0577, 0.7508], ["Ta", 0.883, 0.8323, 0.6954], ["O", 0.0384, 0.6611, 0.8004], ["O", 0.7675, 0.1756, 0.4629], ["O", 0.3184, 0.1353, 0.7177], ["O", 0.9907, 0.8088, 0.6535], ["O", 0.6828, 0.048, 0.5495], ["Al", 0.3684, 0.9647, 0.934], ["O", 0.6166, 0.5463, 0.6641], ["Ta", 0.971, 0.3643, 0.7004], ["O", 0.9127, 0.5067, 0.534], ["Ta", 0.8918, 0.5755, 0.7743], ["O", 0.6116, 0.4354, 0.8718], ["Al", 0.3535, 0.4951, 0.9267], ["O", 0.9475, 0.7438, 0.7394], ["O", 0.5884, 0.1078, 0.9933], ["O", 0.2584, 0.7302, 0.8313], ["O", 0.4388, 0.1663, 0.6371], ["O", 0.198, 0.1597, 0.4695], ["O", 0.1364, 0.1278, 0.7699], ["O", 0.2273, 0.902, 0.4792], ["O", 0.4597, 0.8234, 0.8562], ["O", 0.036, 0.5664, 0.4601], ["O", 0.1468, 0.6456, 0.6861], ["O", 0.8566, 0.6444, 0.6675], ["Ta", 0.1508, 0.029, 0.4978], ["O", 0.7733, 0.269, 0.536], ["O", 0.8867, 0.355, 0.9824], ["O", 0.3025, 0.0496, 0.8944], ["O", 0.0551, 0.9143, 0.8011], ["O", 0.2701, 0.2799, 0.5884], ["O", 0.6452, 0.0263, 0.8382], ["Ta", 0.3624, 0.7958, 0.7943], ["O", 0.5912, 0.289, 0.6892], ["Al", 0.4476, 0.5271, 0.777], ["O", 0.071, 0.7024, 0.9744], ["O", 0.07, 0.6312, 0.5961], ["O", 0.9978, 0.0109, 0.4785], ["O", 0.3757, 0.4328, 0.975], ["O", 0.5431, 0.8103, 0.7844], ["O", 0.2141, 0.7822, 0.7527], ["O", 0.0418, 0.2792, 0.8238], ["O", 0.1084, 0.2726, 0.6938], ["Ta", 0.4627, 0.5632, 0.6466], ["O", 0.7475, 0.9966, 0.9481], ["Al", 0.3499, 0.4112, 0.5845], ["O", 0.4769, 0.7109, 0.6223], ["O", 0.467, 0.4041, 0.6207], ["O", 0.8858, 0.3781, 0.4425], ["Ta", 0.3657, 0.2135, 0.8906], ["Al", 0.1363, 0.6361, 0.8394], ["O", 0.4213, 0.5917, 0.8915], ["Al", 0.3151, 0.5211, 0.4927], ["O", 0.3807, 0.6574, 0.759], ["O", 0.6799, 0.2215, 0.9249], ["O", 0.2064, 0.2392, 0.9157], ["Ta", 0.0244, 0.6341, 0.6505], ["Ta", 0.039, 0.0745, 0.8102], ["O", 0.7027, 0.0638, 0.7337], ["Al", 0.438, 0.7395, 0.9016], ["O", 0.0832, 0.6859, 0.8856], ["Al", 0.1946, 0.2196, 0.7326], ["Ta", 0.2011, 0.3499, 0.816], ["O", 0.1648, 0.4877, 0.8432], ["O", 0.7147, 0.4722, 0.9469], ["O", 0.7202, 0.8488, 0.6912], ["Ta", 0.6218, 0.1784, 0.8191], ["O", 0.9231, 0.9792, 0.7146], ["Al", 0.9027, 0.3354, 0.841], ["Ta", 0.1489, 0.7587, 0.9282], ["O", 0.3693, 0.577, 0.6896], ["O", 0.4273, 0.856, 0.445], ["O", 0.4458, 0.1186, 0.5591], ["O", 0.6558, 0.6521, 0.4432], ["O", 0.7984, 0.4006, 0.6861], ["Al", 0.7681, 0.5228, 0.6556], ["O", 0.2228, 0.3478, 0.7612], ["Ta", 0.6692, 0.3756, 0.73], ["Al", 0.8475, 0.0972, 0.7401], ["O", 0.1944, 0.0588, 0.5527], ["O", 0.6273, 0.235, 0.6005], ["O", 0.473, 0.5108, 0.4707], ["Ta", 0.6603, 0.1548, 0.5042], ["O", 0.2823, 0.6628, 0.4733], ["O", 0.3093, 0.5442, 0.6071], ["O", 0.5019, 0.147, 0.7819], ["Al", 0.2162, 0.6379, 0.5805], ["O", 0.8454, 0.8504, 0.4444], ["O", 0.8916, 0.2381, 0.7252], ["Ta", 0.7272, 0.3615, 0.902], ["O", 0.777, 0.4638, 0.6066], ["Al", 0.5275, 0.4245, 0.5102], ["O", 0.4411, 0.203, 0.9442], ["Al", 0.5447, 0.2836, 0.6409], ["O", 0.3121, 0.8158, 0.9206], ["Ta", 0.6386, 0.7247, 0.8184], ["O", 0.6495, 0.489, 0.5322], ["O", 0.4856, 0.9405, 0.6059], ["O", 0.6688, 0.0361, 0.6446], ["O", 0.0228, 0.1528, 0.9581], ["O", 0.2668, 0.7818, 0.5864], ["Ta", 0.3675, 0.8393, 0.6253], ["O", 0.5324, 0.4549, 0.7431], ["O", 0.2825, 0.2262, 0.8394], ["Al", 0.0692, 0.7887, 0.7714], ["O", 0.9977, 0.4659, 0.6539], ["Al", 0.3786, 0.0738, 0.6741], ["O", 0.2868, 0.0116, 0.6348], ["O", 0.1972, 0.5612, 0.5336], ["O", 0.8946, 0.8631, 0.9878], ["O", 0.6859, 0.2813, 0.7743], ["Al", 0.5793, 0.9235, 0.8696], ["O", 0.5232, 0.9866, 0.9156], ["O", 0.4872, 0.0013, 0.7037], ["O", 0.0972, 0.9113, 0.9255], ["O", 0.5122, 0.2139, 0.8602], ["O", 0.5212, 0.7373, 0.9469], ["O", 0.3783, 0.3853, 0.8916], ["O", 0.0566, 0.0828, 0.8686], ["O", 0.0204, 0.7531, 0.5191], ["Al", 0.47, 0.4787, 0.8562], ["O", 0.5404, 0.5878, 0.8185], ["O", 0.889, 0.095, 0.792], ["O", 0.2484, 0.0392, 0.9639], ["O", 0.3959, 0.4483, 0.5362], ["O", 0.8894, 0.4689, 0.8146], ["O", 0.2413, 0.5877, 0.9474], ["Al", 0.6249, 0.087, 0.9424], ["O", 0.6761, 0.8002, 0.8662], ["O", 0.3784, 0.4411, 0.8139], ["Al", 0.6451, 0.9861, 0.6948], ["Ta", 0.1296, 0.093, 0.9192], ["O", 0.7596, 0.5188, 0.7476], ["Ta", 0.0395, 0.6021, 0.5146], ["O", 0.7849, 0.6975, 0.7976], ["O", 0.263, 0.3928, 0.4688], ["Ta", 0.7821, 0.4228, 0.5536], ["O", 0.8877, 0.3809, 0.8913], ["O", 0.9948, 0.479, 0.7393], ["O", 0.7615, 0.2603, 0.846], ["Ta", 0.596, 0.0726, 0.5969], ["Al", 0.2777, 0.694, 0.7121], ["O", 0.5552, 0.2779, 0.5], ["Ta", 0.3124, 0.1233, 0.5883], ["O", 0.3291, 0.8087, 0.6782]]}, "structure_after_r2scan": {"lattice_angstrom": [[11.361, 0.0, 0.0], [0.0, 11.361, 0.0], [0.0, 0.0, 33.356]], "sites_fractional": [["Ge", 0.9522, 0.9522, 0.4288], ["Ge", 0.247, 0.2743, 0.4309], ["Ge", 0.9736, 0.4796, 0.4186], ["Ge", 0.2809, 0.7777, 0.4358], ["Ge", 0.4906, 0.9855, 0.4262], ["Ge", 0.7823, 0.266, 0.4188], ["Ge", 0.5344, 0.5594, 0.4232], ["Ge", 0.7456, 0.7526, 0.4149], ["Ge", 0.1227, 0.3722, 0.3815], ["Ge", 0.3745, 0.136, 0.3894], ["Ge", 0.1234, 0.865, 0.3906], ["Ge", 0.3735, 0.6444, 0.3828], ["Ge", 0.6235, 0.3836, 0.3875], ["Ge", 0.8835, 0.1154, 0.3817], ["Ge", 0.6216, 0.8863, 0.3787], ["Ge", 0.873, 0.6236, 0.3778], ["Ge", 0.0022, 0.2463, 0.3391], ["Ge", 0.246, 0.0026, 0.3453], ["Ge", 0.0059, 0.7511, 0.3407], ["Ge", 0.2553, 0.5028, 0.3416], ["Ge", 0.5012, 0.2526, 0.3431], ["Ge", 0.7524, 0.0039, 0.3384], ["Ge", 0.501, 0.7536, 0.3383], ["Ge", 0.7455, 0.4958, 0.3393], ["Ge", 0.125, 0.125, 0.298], ["Ge", 0.375, 0.375, 0.298], ["Ge", 0.125, 0.625, 0.298], ["Ge", 0.375, 0.875, 0.298], ["Ge", 0.625, 0.125, 0.298], ["Ge", 0.875, 0.375, 0.298], ["Ge", 0.625, 0.625, 0.298], ["Ge", 0.875, 0.875, 0.298], ["Ge", 0.0, 0.0, 0.2554], ["Ge", 0.25, 0.25, 0.2554], ["Ge", 0.0, 0.5, 0.2554], ["Ge", 0.25, 0.75, 0.2554], ["Ge", 0.5, 0.0, 0.2554], ["Ge", 0.75, 0.25, 0.2554], ["Ge", 0.5, 0.5, 0.2554], ["Ge", 0.75, 0.75, 0.2554], ["Ge", 0.125, 0.375, 0.2129], ["Ge", 0.375, 0.125, 0.2129], ["Ge", 0.125, 0.875, 0.2129], ["Ge", 0.375, 0.625, 0.2129], ["Ge", 0.625, 0.375, 0.2129], ["Ge", 0.875, 0.125, 0.2129], ["Ge", 0.625, 0.875, 0.2129], ["Ge", 0.875, 0.625, 0.2129], ["Ge", 0.0, 0.25, 0.1703], ["Ge", 0.25, 0.0, 0.1703], ["Ge", 0.0, 0.75, 0.1703], ["Ge", 0.25, 0.5, 0.1703], ["Ge", 0.5, 0.25, 0.1703], ["Ge", 0.75, 0.0, 0.1703], ["Ge", 0.5, 0.75, 0.1703], ["Ge", 0.75, 0.5, 0.1703], ["Ge", 0.125, 0.125, 0.1277], ["Ge", 0.375, 0.375, 0.1277], ["Ge", 0.125, 0.625, 0.1277], ["Ge", 0.375, 0.875, 0.1277], ["Ge", 0.625, 0.125, 0.1277], ["Ge", 0.875, 0.375, 0.1277], ["Ge", 0.625, 0.625, 0.1277], ["Ge", 0.875, 0.875, 0.1277], ["Ge", 0.9966, 0.0061, 0.0865], ["Ge", 0.2409, 0.2597, 0.0858], ["Ge", 0.9999, 0.4969, 0.0833], ["Ge", 0.2506, 0.7497, 0.0875], ["Ge", 0.5043, 0.0008, 0.0852], ["Ge", 0.7434, 0.2494, 0.0831], ["Ge", 0.5003, 0.5016, 0.083], ["Ge", 0.747, 0.7455, 0.0846], ["Ge", 0.1218, 0.3748, 0.0365], ["Ge", 0.3704, 0.1341, 0.0488], ["Ge", 0.1204, 0.8732, 0.0486], ["Ge", 0.3764, 0.6375, 0.0427], ["Ge", 0.6124, 0.3678, 0.0375], ["Ge", 0.8667, 0.1169, 0.0417], ["Ge", 0.6338, 0.8792, 0.0416], ["Ge", 0.862, 0.6098, 0.0415], ["Ge", 0.9813, 0.2444, 0.9986], ["Ge", 0.2684, 0.9853, 0.0127], ["Ge", 0.9764, 0.7632, 0.0114], ["Ge", 0.2603, 0.51, 1.0], ["Ge", 0.4843, 0.2301, 0.9967], ["Ge", 0.7777, 0.9697, 0.9958], ["Ge", 0.4901, 0.7774, 0.0005], ["Ge", 0.7694, 0.4545, 0.996], ["O", 0.5523, 0.0429, 0.4711], ["O", 0.392, 0.9033, 0.9888], ["O", 0.3277, 0.9526, 0.7744], ["Al", 0.4176, 0.0547, 0.7497], ["Ta", 0.8691, 0.8157, 0.6923], ["O", 0.0246, 0.6618, 0.8], ["O", 0.7571, 0.1671, 0.4602], ["O", 0.3197, 0.1448, 0.7178], ["O", 0.9767, 0.7936, 0.6494], ["O", 0.6712, 0.0449, 0.5458], ["Al", 0.3663, 0.9599, 0.9343], ["O", 0.6066, 0.5433, 0.6608], ["Ta", 0.9631, 0.3584, 0.6992], ["O", 0.8923, 0.502, 0.5326], ["Ta", 0.8715, 0.5739, 0.7738], ["O", 0.6076, 0.433, 0.8722], ["Al", 0.3486, 0.4854, 0.9285], ["O", 0.9318, 0.7318, 0.7377], ["O", 0.5915, 0.1156, 0.9955], ["O", 0.2516, 0.7333, 0.8273], ["O", 0.437, 0.1618, 0.6353], ["O", 0.1951, 0.1618, 0.466], ["O", 0.1289, 0.1308, 0.7678], ["O", 0.2268, 0.9052, 0.4741], ["O", 0.4897, 0.8079, 0.8657], ["O", 0.0279, 0.5546, 0.4614], ["O", 0.1358, 0.6287, 0.6802], ["O", 0.8447, 0.6324, 0.6664], ["Ta", 0.1523, 0.0291, 0.4945], ["O", 0.7547, 0.2657, 0.5334], ["O", 0.8806, 0.3519, 0.981], ["O", 0.3007, 0.0436, 0.8938], ["O", 0.0518, 0.9133, 0.7966], ["O", 0.2652, 0.2688, 0.5882], ["O", 0.649, 0.0235, 0.8452], ["Ta", 0.3347, 0.7929, 0.7844], ["O", 0.5738, 0.2869, 0.6889], ["Al", 0.4367, 0.526, 0.7784], ["O", 0.0641, 0.7013, 0.9731], ["O", 0.0564, 0.6153, 0.591], ["O", 0.9965, 0.0092, 0.4776], ["O", 0.372, 0.4212, 0.9762], ["O", 0.5106, 0.8064, 0.7863], ["O", 0.1937, 0.7698, 0.7462], ["O", 0.0353, 0.278, 0.8231], ["O", 0.1116, 0.2845, 0.6935], ["Ta", 0.4562, 0.5643, 0.6405], ["O", 0.7352, 0.997, 0.9469], ["Al", 0.3433, 0.4001, 0.5814], ["O", 0.464, 0.7197, 0.6197], ["O", 0.4655, 0.4, 0.6159], ["O", 0.8785, 0.3722, 0.4408], ["Ta", 0.362, 0.2069, 0.8905], ["Al", 0.1274, 0.6384, 0.8378], ["O", 0.4194, 0.5844, 0.8954], ["Al", 0.3048, 0.5216, 0.4891], ["O", 0.3632, 0.6451, 0.7541], ["O", 0.6793, 0.2249, 0.9256], ["O", 0.2044, 0.2333, 0.9152], ["Ta", 0.0104, 0.6214, 0.6459], ["Ta", 0.0332, 0.073, 0.8077], ["O", 0.6994, 0.0607, 0.7251], ["Al", 0.4444, 0.7294, 0.9077], ["O", 0.0849, 0.6857, 0.8851], ["Al", 0.1931, 0.2261, 0.7324], ["Ta", 0.1966, 0.3502, 0.817], ["O", 0.1553, 0.4899, 0.8422], ["O", 0.711, 0.4755, 0.9476], ["O", 0.7071, 0.835, 0.6908], ["Ta", 0.6224, 0.1686, 0.8215], ["O", 0.9147, 0.9611, 0.7115], ["Al", 0.8973, 0.3361, 0.8405], ["Ta", 0.1497, 0.7535, 0.9286], ["O", 0.3627, 0.5698, 0.6834], ["O", 0.4214, 0.8507, 0.4385], ["O", 0.4527, 0.1458, 0.5561], ["O", 0.6524, 0.6506, 0.4418], ["O", 0.7853, 0.3898, 0.6876], ["Al", 0.7572, 0.509, 0.6556], ["O", 0.2183, 0.3514, 0.7625], ["Ta", 0.6529, 0.3683, 0.7307], ["Al", 0.8436, 0.085, 0.7355], ["O", 0.2054, 0.0504, 0.549], ["O", 0.6357, 0.2229, 0.6041], ["O", 0.4663, 0.5187, 0.4698], ["Ta", 0.6455, 0.1539, 0.5004], ["O", 0.2725, 0.6642, 0.4706], ["O", 0.305, 0.5381, 0.6023], ["O", 0.509, 0.1207, 0.7834], ["Al", 0.2054, 0.6291, 0.5778], ["O", 0.8386, 0.8521, 0.4432], ["O", 0.8987, 0.2206, 0.7203], ["Ta", 0.725, 0.3653, 0.9033], ["O", 0.7667, 0.4508, 0.607], ["Al", 0.5154, 0.423, 0.5073], ["O", 0.4463, 0.1976, 0.944], ["Al", 0.5396, 0.2815, 0.6394], ["O", 0.3148, 0.8088, 0.9223], ["Ta", 0.6186, 0.731, 0.821], ["O", 0.6298, 0.4841, 0.5347], ["O", 0.4422, 0.9571, 0.5931], ["O", 0.6407, 0.9989, 0.6387], ["O", 0.0193, 0.1511, 0.9566], ["O", 0.2434, 0.7753, 0.5878], ["Ta", 0.3466, 0.8422, 0.6232], ["O", 0.5164, 0.446, 0.7452], ["O", 0.2781, 0.2234, 0.8393], ["Al", 0.0516, 0.7838, 0.7685], ["O", 0.9805, 0.4544, 0.6508], ["Al", 0.3708, 0.0783, 0.6736], ["O", 0.2762, 0.0133, 0.6364], ["O", 0.1883, 0.5593, 0.5303], ["O", 0.8888, 0.864, 0.9856], ["O", 0.6792, 0.2704, 0.7732], ["Al", 0.6027, 0.9136, 0.8791], ["O", 0.5205, 0.9855, 0.9188], ["O", 0.4755, 0.9954, 0.702], ["O", 0.0995, 0.9071, 0.9253], ["O", 0.5074, 0.2115, 0.8593], ["O", 0.5264, 0.7329, 0.9522], ["O", 0.3726, 0.3794, 0.8921], ["O", 0.0564, 0.0774, 0.8666], ["O", 0.0022, 0.7468, 0.5164], ["Al", 0.4649, 0.4769, 0.8578], ["O", 0.5289, 0.5871, 0.8199], ["O", 0.8832, 0.0872, 0.7881], ["O", 0.2468, 0.038, 0.9633], ["O", 0.3811, 0.4372, 0.5323], ["O", 0.8769, 0.4693, 0.8145], ["O", 0.2393, 0.5807, 0.9497], ["Al", 0.6145, 0.0952, 0.9438], ["O", 0.7011, 0.7997, 0.8639], ["O", 0.3692, 0.4408, 0.816], ["Al", 0.6318, 0.9727, 0.6912], ["Ta", 0.1253, 0.0869, 0.9183], ["O", 0.7426, 0.5116, 0.7471], ["Ta", 0.024, 0.5961, 0.5154], ["O", 0.7559, 0.693, 0.7936], ["O", 0.261, 0.397, 0.4614], ["Ta", 0.7652, 0.4165, 0.5534], ["O", 0.8843, 0.3822, 0.8906], ["O", 0.975, 0.474, 0.7385], ["O", 0.7594, 0.2569, 0.8451], ["Ta", 0.5851, 0.0696, 0.5928], ["Al", 0.2645, 0.6785, 0.7064], ["O", 0.55, 0.2832, 0.4908], ["Ta", 0.3188, 0.114, 0.5858], ["O", 0.3119, 0.8009, 0.6754]]}, "definitions": "The barrier for holes is the channel's valence edge less the insulator's, and that for electrons is the insulator's conduction edge less the channel's. By our own rule, the glass's valence edge passes over one filled level for every 20 anions, which in oxides usually puts it 0.2 to 0.7 eV under the highest, and with nitrogen can put it further. Its conduction edge passes over up to as many empty levels that are spread over fewer than ten atoms.", "run_times": ["r²SCAN and HSE06 on the channel's crystal in our DFT code (8 atoms): 44 s on 16 vCPUs (Intel Xeon).", "melt, quench and vibrations of the glass with PET-MAD, 6 runs (108 atoms): 1,697 to 1,790 s each on 4 vCPUs (AMD EPYC).", "r²SCAN relaxation of the glass in our DFT code, 6 runs (108 atoms): 125 to 575 s each on 16 vCPUs (AMD EPYC).", "levels of the glass in our DFT code, once with HSE06 and twice with dielectric-dependent PBE0, 6 runs (108 atoms): 189 to 618 s each on 16 vCPUs (AMD EPYC, Intel Xeon).", "melt and quench of the insulator on the channel with PET-MAD, 10 runs (236 atoms): 1,163 to 2,434 s each on 16 vCPUs (AMD EPYC).", "r²SCAN relaxation of the stack in our DFT code, 10 runs (236 atoms): 237 to 800 s each on 16 vCPUs (AMD EPYC, Intel Xeon)."]}